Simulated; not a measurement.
{"formula": "CdPoAt", "space_group": "C2/m", "property": "electric field gradients and quadrupole couplings", "method": {"name": "r²SCAN+rVV10", "program": "dft", "known_error": "In our tests on 74 crystals, 83 quadrupole couplings of various elements lay typically 10% from the measured ones, and within 25% four times in five, though small ones can be far off."}, "notes": ["The gradients are for atoms at rest. Vzz is the tensor's principal value of largest size.", "Spin–orbit coupling is left out, which can move the gradients at and beside Po and At. In our tests it moved some heavy elements' by next to nothing, and Bi's in Bi₂Se₃ by over half.", "We haven't compared a gradient at Po and At with measurement, so the known error doesn't cover it.", "The remaining notes are on the crystal's structure and ground state.", "Nearly all the compounds of At and Po from which the hull is built are copies of like elements' compounds, so a missing competing phase is likelier than usual.", "Spin–orbit coupling, left out unless a result names it, is strong in At. In our r²SCAN tests it raised four astatides' formation energies by 0.2 eV per At atom, lowered KAtF₄'s by as much, and narrowed the astatides' gaps by up to 0.9 eV.", "The ground state's two gaps alone don't show whether spin–orbit coupling has inverted the bands.", "Without spin–orbit coupling, the gap in r²SCAN+rVV10 of a compound of Pb, Bi or Po can be far wider than the real one, as it is in PbTe and Bi₂Te₃.", "With spin–orbit coupling a gap in r²SCAN+rVV10 is usually too narrow, unless the bands are inverted, so it needn't be nearer the real one than the gap without."], "structure": {"cell": {"a": 13.13, "b": 4.581, "c": 8.003, "beta": 96.28}, "sites": [["Cd", "4i", 0.0652, 0, 0.2865], ["Po", "4i", 0.3925, 0, 0.9165], ["At", "4i", 0.151, 0, 0.6411]], "relaxed_in": "r²SCAN+rVV10", "starting_structure": "a guess, made by putting other elements into another crystal's structure, with its cell estimated from like compounds, by learned potentials and a fit to DFT's volumes"}, "values": {"sites": {"Cd": {"Vzz_1e21_V_per_m2": 7.3, "asymmetry": 0.44}, "Po": {"Vzz_1e21_V_per_m2": 127, "asymmetry": 0.22}, "At": {"Vzz_1e21_V_per_m2": -83.5, "asymmetry": 0.28, "Vzz_axis": "along b"}}}, "ground_state": {"method": "r²SCAN+rVV10", "program": "dft", "energy_above_hull_meV_per_atom": 25, "magnetic_order": "none"}, "notes_on_the_results": {"notes": ["By Löwdin's projections, At's p orbital along the axis of Vzz holds 1.98 electrons, and the two across it 1.77 each on average. These counts move charge from anions to cations, so they compare only between sites with like neighbours, and to about 0.03 electron. In our tests such counts followed large changes of a gradient, but not always those of about 10%."]}, "run_times": {"this_property": ["r²SCAN+rVV10 single point with electric field gradients (6 atoms, 192 k-points): 35 s on 4 vCPUs (Intel Xeon).", "r²SCAN+rVV10 single point (6 atoms, 192 k-points): 70 s on 4 vCPUs (Intel Xeon).", "Together these used 7.0 vCPU-minutes."]}}